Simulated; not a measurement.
{"formula": "Sc2RuAl4Ge2", "space_group": "I4/mmm", "property": "Mössbauer parameters", "of": {"nucleus": "99Ru"}, "method": {"name": "r²SCAN", "program": "dft", "known_error": "In our tests its isomer shifts missed 11 measured ones by 0.06 mm/s on average, of a range of 1.9."}, "notes": ["The parameters are for atoms at rest. Velocities are for the γ ray of 89.4 keV. The coupling is eQVzz, for the excited level's tabulated quadrupole moment Q of +231 mb (Stone, IAEA, INDC(NDS)-0833, 2021).", "The isomer shift is against Ru metal, from the density at the nucleus by a straight line that is fitted to the measured shifts of 11 sites. Four of those are complex ions, which we calculated in salts of our own choice. We haven't compared this nucleus's calculated couplings with measured ones."], "values": {"sites": {"Ru": {"isomer_shift_mm_per_s": -0.1, "quadrupole_coupling_mm_per_s": 0.09, "Vzz_1e21_V_per_m2": 1.18, "asymmetry": 0, "Vzz_axis": "along c"}}}, "structure": {"cell": {"a": 4.09, "c": 19.064}, "sites": [["Sc", "4e", 0, 0, 0.184], ["Ru", "2a", 0, 0, 0], ["Al", "8g", 0, 0.5, 0.0714], ["Ge", "4e", 0, 0, 0.3289]], "relaxed_in": "r²SCAN", "starting_structure": "a guess, made by putting other elements into a structure that a learned potential had relaxed, and scaling its cell"}, "ground_state": {"method": "r²SCAN", "program": "dft", "energy_above_hull_meV_per_atom": 18, "magnetic_order": "none"}, "notes_on_the_results": {"notes": ["By Löwdin's projections, Ru's d orbitals hold 7.85 electrons, and dxy + dx²−y² − (dxz + dyz)/2 − dz² is +0.11, with z along the axis of Vzz. These counts move charge from anions to cations, so they compare only between sites with like neighbours, and to about 0.03 electron. A positive imbalance makes Vzz more positive, but uneven p orbitals, which aren't counted, often outweigh it."]}, "run_times": {"this_property": ["r²SCAN single point with electric field gradients (9 atoms, 2,352 k-points): 8 s on 16 vCPUs (AMD EPYC).", "r²SCAN single point with electric field gradients (9 atoms, 1,152 k-points): 19 s on 4 vCPUs (AMD EPYC).", "r²SCAN single point (9 atoms, 576 k-points): 11 s on 4 vCPUs (AMD EPYC).", "Together these used 4.1 vCPU-minutes."]}}